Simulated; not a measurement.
{"title": "Diffusion of Sb through HfC, by Hf vacancies", "series": ["Guests in HfC, on the Hf site", "Sb in conducting carbides, on a metal's site"], "method": "Plane-wave PAW DFT in our DFT code, in a neutral periodic cell of the ideal crystal, of fixed size, at 0 K, with no zero-point energy or spin–orbit coupling. The learned potentials PET-MAD-S 1.6 and PET-OMat-S 1.0 proposed starting structures, and give none of the values. r²SCAN relaxed them with quicker settings: a 2×2×2 k-mesh, a smearing of 0.2 eV, coarser grids, larger cores for a host's late metals, and plane waves that fade out around 390 eV. r²SCAN's energies are single points at those structures, on a 5×5×5 mesh (interpolated from a coarser one) with that cutoff at 390 eV and a search for lower electronic and magnetic states, and are extrapolated from a smearing of 0.1 eV to none. PBEsol, RPBE and optB86b-vdW gave single points on the coarse mesh, with spin only where r²SCAN has moments and with those structures stretched to each one's own lattice, and take r²SCAN's correction for the mesh.", "search": "As the barrier was high, each potential led a search of its own. In the one that is kept, the potential found 69 forms and tried 268 paths between them. Over both, r²SCAN made 107 relaxations, screened the saddles that could matter by single points, and made 78 climbing-image elastic bands, from bent starts. No saddle's vibrations were calculated. The search allows one vacancy, within 6.0 Å of the guest, and at most one host atom on a wrong site, so it leaves out clusters of vacancies. This is diffusion through the perfect lattice, while in a real film grain boundaries are often much faster.", "definitions": "The migration barrier is the highest saddle of the lowest path found on which the guest can travel without end, over the defect's lowest form. The pair has to travel as a whole, so the vacancy must also get round the guest, or leave it and come back. A binding energy is positive where the two attract. The activation energies are the highest saddle over the lone guest on its site, with and without the cost of making the vacancy, and hold at low temperature while few guests are paired. But where a vacancy costs less than the binding energy, most guests on these sites are paired in equilibrium, so the one with equilibrium vacancies counts from the pair, and equals the migration barrier. Clusters aren't allowed for. A guest that prefers another sort of site has to pay that difference too. A removed host atom goes to a reservoir at either of two limits. Each is where the host meets that pure element (hexagonal close-packed Hf; diamond) or, if that comes first, where the other element's vacancies cost nothing. Each method has its own limits, which are named as in r²SCAN. These are outer bounds, which ignore antisites, the host's other compounds and any that the guest would form. A relaxation volume is by how much the defect would swell a free crystal, and directions are on the conventional cell's three axes.", "known_errors": "Against measurements, the main method's activation energies with equilibrium vacancies, taken at a pure element's chemical potential or midway between the two and not at these records' narrower limits, were 51% off on average (2.25 eV, and at worst 101% too high, for Mo in MoSi₂) for 10 cases in TiC, ZrC, NbC, NiAl, MoSi₂, TiSi₂, CoSi₂ and TiN, and 9 were too high. That misses our mark for the values. The other functionals erred alike. The cell's size and the search's limits explain a part. The rest, which wasn't tested, is probably that real samples are off stoichiometry, and diffuse by clusters of defects or along boundaries. So diffusion in a real film may be many decades faster. The barrier wasn't checked apart from the other terms. In tests, a final mesh 1.6 times as dense moved 9 barriers by 0.01 eV on average (0.4% of their size, and 0.03 eV at most), and 21 vacancies' formation energies by 0.03 eV on average (1.4% of their size, and 0.13 eV at most). Cells of twice the size moved 14 barriers by 0.09 eV on average (3.0% of their size, and 0.39 eV at most), and 12 vacancies' formation energies by 0.07 eV on average (2.3% of their size, and 0.29 eV at most). VASP in our DFT code's place moved 7 barriers by 0.01 eV on average (0.3% of their size, and 0.02 eV at most), and 4 vacancies' formation energies by 0.01 eV on average (0.3% of their size, and 0.02 eV at most). The search can miss a lower path or form. Of 53 routes that a test searched again, twice as hard and with other potentials, 4 ended with a saddle or a resting form over 0.1 eV lower, and 2 with one that much higher, by up to 23% of the barrier. Binding energies are less sure in proportion. The denser mesh moved 7 of them by 0.03 eV on average (9% of their size, and 0.06 eV at most), and the larger cells moved 10 by 0.04 eV (10%, and 0.14 eV at most).", "host": {"name": "HfC", "structure": "rock salt", "space_group": "Fm-3m (225)", "r²SCAN lattice constants, Å": [4.641, 4.641, 4.641], "r²SCAN bulk modulus, GPa": 245, "supercell": "128 sites, at least 13.13 Å from their images", "formation energy, eV per atom": {"r²SCAN": -1.14, "PBEsol": -1.0, "RPBE": -0.97, "optB86b-vdW": -1.05}, "r²SCAN mean Bader charges, e": {"Hf": 2.07, "C": -2.07}, "r²SCAN chemical potentials, in eV from the pure elements'": {"Hf-rich (where C vacancies cost nothing)": {"Hf": -0.84, "C": -1.44}, "C-rich": {"Hf": -2.28, "C": 0.0}}}, "values": {"migration barrier, eV": {"r²SCAN": 5.33, "PBEsol": 5.91, "RPBE": 5.31, "optB86b-vdW": 5.42}, "vacancy's formation energy, eV": {"against pure Hf": {"r²SCAN": 9.13, "PBEsol": 9.01, "RPBE": 8.19, "optB86b-vdW": 9.04}, "Hf-rich (where C vacancies cost nothing)": {"r²SCAN": 8.29, "RPBE": 7.36, "optB86b-vdW": 8.36}, "C-rich": {"r²SCAN": 6.85, "RPBE": 6.24, "optB86b-vdW": 6.94}}, "activation energy with equilibrium vacancies, eV": {"Hf-rich (where C vacancies cost nothing)": {"r²SCAN": 11.68, "PBEsol": 11.44, "RPBE": 10.51, "optB86b-vdW": 11.51}, "C-rich": {"r²SCAN": 10.23, "PBEsol": 10.22, "RPBE": 9.39, "optB86b-vdW": 10.09}}, "the lone vacancy": "It rebuilds itself, which gains 0.72 eV in r²SCAN with the quicker settings. Empty or shared sites: Hf, C. An atom of C lies off the sites, 1.35 Å from an atom of C.", "binding energy of the lowest pair, eV": {"r²SCAN": 1.94}, "activation energy at a fixed concentration of vacancies, eV": {"r²SCAN": 3.38, "RPBE": 3.15, "optB86b-vdW": 3.15}, "the path's highest hop that moves the guest": {"in which": "the guest moves 3.1 Å and an atom of C moves 1.22 Å", "its top over the lowest pair, eV": {"r²SCAN": 2.75, "PBEsol": 3.16, "RPBE": 2.82, "optB86b-vdW": 2.72}}, "directions": "That barrier is for travel in all three dimensions."}, "rates": {"about": "Each is log₁₀ of a rate in s⁻¹, as ν exp(−E/kT) with that functional's energy. ν is 3.4 THz, the frequency in a sine-shaped well of the limiting hop's r²SCAN height, length and mass. That leaves out the entropy and the number of equivalent hops, which can add two or more decades, and an error of 0.1 eV is 0.75 decades at 400 °C.", "one pair's passages over the highest saddle": {"100 °C": {"r²SCAN": -59.4, "PBEsol": -67.3, "RPBE": -59.1, "optB86b-vdW": -60.6}, "400 °C": {"r²SCAN": -27.4, "PBEsol": -31.7, "RPBE": -27.2, "optB86b-vdW": -28.0}, "800 °C": {"r²SCAN": -12.5, "PBEsol": -15.2, "RPBE": -12.4, "optB86b-vdW": -12.9}}}, "the lowest form, in r²SCAN": {"form": "The guest is on a site of Hf, 0.0 Å from its centre. Empty or shared sites: C (2.3 Å from the guest), C (2.3 Å from the guest), Hf (3.3 Å from the guest). An atom of C (3.9 Å from the guest) lies off the sites, 1.48 Å from an atom of C. An atom of C (3.9 Å from the guest) lies off the sites, 1.48 Å from an atom of C.", "guest's nearest atoms' distances, Å": {"C": [2.31, 2.31, 2.38, 2.38]}, "guest's Bader charge, e": 0.77, "guest's Bader volume, Å³": 21.6, "guest's moment, μB": 0.0, "relaxation volume, Å³": -1.3, "atoms around the guest (x y z from it, Å)": "C 0.00 0.00 -2.31; C 0.00 2.31 0.00; C -2.38 0.00 0.01; C 2.38 -0.01 0.00; Hf 0.00 2.30 -2.30; Hf 2.35 0.00 -2.32; Hf -2.35 2.32 0.00; Hf -2.35 0.00 -2.33; Hf 2.35 2.33 0.00; Hf -2.40 -2.30 0.00; Hf 2.40 0.00 2.30; Hf 0.00 -2.31 -2.42; Hf 0.00 2.42 2.31; Hf 2.41 -2.33 -0.02; Hf -2.41 0.02 2.33"}, "the highest saddle, in r²SCAN": {"on a hop in which": "an atom of Hf moves 3.35 Å", "guest's nearest atoms' distances, Å": {"C": [2.23, 2.32, 2.33, 2.46], "Hf": [2.76]}, "guest's Bader charge, e": 1.2, "guest's Bader volume, Å³": 15.7, "guest's moment, μB": 0.0, "relaxation volume, Å³": 6.1}, "path": {"about": "Energies here are r²SCAN's with the quicker settings, over form A, which is the lowest with the final ones. These hops can be repeated without end, and each round advances the guest by 1.64 Å along [1 -1 0] on average.", "forms": {"A": {"energy, eV": 0.0, "form": "The guest is on a site of Hf, 0.0 Å from its centre. Empty or shared sites: C (2.3 Å from the guest), C (2.3 Å from the guest), Hf (3.3 Å from the guest). An atom of C (3.9 Å from the guest) lies off the sites, 1.48 Å from an atom of C. An atom of C (3.9 Å from the guest) lies off the sites, 1.48 Å from an atom of C."}, "B": {"energy, eV": 0.23, "form": "The guest is on a site of Hf, 0.03 Å from its centre. Empty or shared sites: C (2.3 Å from the guest), C (2.3 Å from the guest), Hf (3.3 Å from the guest). An atom of C (3.9 Å from the guest) lies off the sites, 1.4 Å from an atom of C. An atom of C (3.9 Å from the guest) lies off the sites, 1.48 Å from an atom of C."}, "C": {"energy, eV": 0.52, "form": "The guest is on a site of Hf, 0.03 Å from its centre. Empty or shared sites: C (2.3 Å from the guest), C (2.3 Å from the guest), Hf (3.3 Å from the guest). An atom of C (3.6 Å from the guest) lies off the sites, 1.34 Å from an atom of C. An atom of C (3.9 Å from the guest) lies off the sites, 1.34 Å from an atom of C."}, "D": {"energy, eV": 0.31, "form": "The guest is on a site of Hf, 0.16 Å from its centre. Empty or shared sites: C (2.3 Å from the guest), Hf (3.4 Å from the guest). An atom of C (3.0 Å from the guest) lies off the sites, 1.34 Å from an atom of C."}, "E": {"energy, eV": 0.56, "form": "The guest is on a site of Hf, 0.1 Å from its centre. Empty or shared sites: C (2.2 Å from the guest), Hf (3.2 Å from the guest). An atom of C (3.4 Å from the guest) lies off the sites, 1.5 Å from an atom of C."}, "F": {"energy, eV": 0.69, "form": "The guest is on a site of Hf, 0.13 Å from its centre. Empty or shared sites: C (2.3 Å from the guest), Hf (3.2 Å from the guest). An atom of C (3.9 Å from the guest) lies off the sites, 1.35 Å from an atom of C."}, "G": {"energy, eV": 0.81, "form": "The guest is on a site of Hf, 0.13 Å from its centre. Empty or shared sites: C (2.3 Å from the guest), Hf (3.2 Å from the guest). An atom of C (4.1 Å from the guest) lies off the sites, 1.52 Å from an atom of C."}, "H": {"energy, eV": 0.54, "form": "The guest is on a site of Hf, 0.11 Å from its centre. Empty or shared sites: C (2.3 Å from the guest), Hf (3.2 Å from the guest). An atom of C (3.9 Å from the guest) lies off the sites, 1.35 Å from an atom of C."}, "I": {"energy, eV": 3.86, "form": "The guest is on a site of Hf, 0.16 Å from its centre. Empty or shared sites: C (2.3 Å from the guest), Hf (3.2 Å from the guest). An atom of C (3.9 Å from the guest) lies off the sites, 1.54 Å from an atom of C."}, "J": {"energy, eV": 3.82, "form": "The guest is on a site of Hf, 0.19 Å from its centre. Empty or shared sites: C (2.3 Å from the guest), Hf (3.1 Å from the guest). An atom of C (3.9 Å from the guest) lies off the sites, 1.54 Å from an atom of C."}, "K": {"energy, eV": 4.11, "form": "The guest is on a site of Hf, 0.17 Å from its centre. Empty or shared sites: C (2.3 Å from the guest), Hf (3.2 Å from the guest). An atom of C (3.9 Å from the guest) lies off the sites, 1.41 Å from an atom of C."}, "L": {"energy, eV": 2.16, "form": "The guest is on a site of Hf, 0.15 Å from its centre. Empty site: Hf (3.1 Å from the guest)."}, "M": {"energy, eV": 2.13, "form": "The guest lies off the sites, 0.78 Å from the nearest. Empty or shared sites: Hf (0.8 Å from the guest), C (1.6 Å from the guest), Hf (3.1 Å from the guest). An atom of C (2.0 Å from the guest) lies off the sites, 1.45 Å from an atom of C."}}, "hops": [{"from": "A", "to": "B", "in which": "an atom of C moves 0.86 Å", "top, eV": 0.47}, {"from": "B", "to": "C", "in which": "an atom of C moves 0.83 Å", "top, eV": 0.77}, {"from": "C", "to": "D", "in which": "an atom of C moves 1.86 Å", "top, eV": 1.57}, {"from": "D", "to": "E", "in which": "an atom of C moves 0.63 Å and an atom of C moves 0.53 Å", "top, eV": 0.7}, {"from": "E", "to": "F", "in which": "an atom of C moves 0.74 Å", "top, eV": 0.96}, {"from": "F", "to": "G", "in which": "an atom of C moves 0.73 Å", "top, eV": 1.07}, {"from": "G", "to": "H", "in which": "an atom of C moves 0.75 Å", "top, eV": 0.99}, {"from": "H", "to": "I", "in which": "an atom of Hf moves 3.35 Å", "top, eV": 5.34}, {"from": "I", "to": "J", "in which": "an atom of C moves 0.65 Å", "top, eV": 4.22}, {"from": "J", "to": "K", "in which": "an atom of C moves 0.54 Å", "top, eV": 4.13}, {"from": "K", "to": "L", "in which": "an atom of C moves 1.79 Å", "top, eV": 4.93}, {"from": "L", "to": "K", "in which": "an atom of C moves 1.79 Å", "top, eV": 4.93}, {"from": "K", "to": "J", "in which": "an atom of C moves 0.54 Å", "top, eV": 4.13}, {"from": "J", "to": "I", "in which": "an atom of C moves 0.65 Å", "top, eV": 4.22}, {"from": "I", "to": "H", "in which": "an atom of Hf moves 3.35 Å", "top, eV": 5.34}, {"from": "H", "to": "G", "in which": "an atom of C moves 0.75 Å", "top, eV": 0.99}, {"from": "G", "to": "F", "in which": "an atom of C moves 0.73 Å", "top, eV": 1.07}, {"from": "F", "to": "E", "in which": "an atom of C moves 0.74 Å", "top, eV": 0.96}, {"from": "E", "to": "D", "in which": "an atom of C moves 0.63 Å and an atom of C moves 0.53 Å", "top, eV": 0.7}, {"from": "D", "to": "M", "in which": "the guest moves 3.1 Å and an atom of C moves 1.22 Å", "top, eV": 2.79}, {"from": "M", "to": "D", "in which": "an atom of C moves 1.95 Å and an atom of C moves 1.92 Å", "top, eV": 3.12}, {"from": "D", "to": "C", "in which": "an atom of C moves 1.86 Å", "top, eV": 1.57}, {"from": "C", "to": "B", "in which": "an atom of C moves 0.83 Å", "top, eV": 0.77}, {"from": "B", "to": "A", "in which": "an atom of C moves 0.86 Å", "top, eV": 0.47}]}, "run_times": ["r²SCAN relaxation of the perfect supercell, in our DFT code (128 atoms): 133 s on 16 vCPUs (AMD EPYC).", "r²SCAN single points at the full cutoff, on the fine mesh with a search for lower electronic states, and on the coarse mesh, in our DFT code, 2 runs (127 to 128 atoms): 669 to 695 s each on 32 vCPUs (AMD EPYC).", "single points in PBEsol, RPBE, optB86b-vdW, in our DFT code, 2 runs (127 to 128 atoms): 291 to 339 s each on 8 vCPUs (AMD EPYC, Intel Xeon).", "relaxations of a reference crystal or molecule in each functional, in our DFT code, 8 runs (2 to 8 atoms): 4 to 56 s each on 8 vCPUs (AMD EPYC).", "a search for forms and paths with the learned potential PET-OMat-S 1.0, which only proposes structures (127 atoms): 1,643 s on 8 vCPUs (Intel Xeon).", "a stretch of the search for the lowest path, which is many r²SCAN relaxations and elastic bands, in our DFT code, 2 runs (127 atoms): 808 to 1,959 s each on one H100.", "a search for forms and paths with the learned potential PET-MAD-S 1.6, which only proposes structures (127 atoms): 4,149 s on 8 vCPUs (AMD EPYC).", "r²SCAN single points at the full cutoff, on the fine mesh with a search for lower electronic states, and on the coarse mesh, in our DFT code, 4 runs (127 to 128 atoms): 36 to 48 s each on one H100.", "single points in PBEsol, RPBE, optB86b-vdW, in our DFT code, 2 runs (127 to 128 atoms): 11 to 22 s each on one H100.", "a search for single sites' forms with the learned potential PET-OMat-S 1.0, which only proposes structures, 2 runs (127 to 128 atoms): 68 to 692 s each on 4 vCPUs (AMD EPYC).", "r²SCAN relaxations of one site, in our DFT code, 2 runs (127 to 128 atoms): 174 to 1,408 s each on 8 vCPUs (AMD EPYC, AMD EPYC 9755)."]}